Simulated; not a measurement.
{"material": "amorphous SiO₂/largely crystalline HfO₂ with an oxide layer of 75% Tc and 25% B", "family": "dipole layers between amorphous silica and largely crystalline hafnia", "design": {"dopant": "B", "codopant": "Tc", "share": 75}, "added_cations_1e14_per_cm2": {"B": 1.81, "Tc": 5.44}, "method": "Learned potentials made this structure. NEP89 quenched the two films, and PET-MAD relaxed them, and then, with every mass set to 25 u, melted the middle of the stack at 5000 K, held it at 3200 K for 4.5 ps, cooled it to 1400 K in 9 ps and then to 100 K, and relaxed it. r²SCAN at 500 eV (PAW, Γ point, dipole correction) then relaxed it for up to 12 steps, towards 0.12 eV/Å. Atoms tagged 0 stayed where the potentials put them, and those tagged 2 moved as one body. The undoped stacks' and crystalline oxides' values were calculated beforehand in the DFT code, with the same PAW files. A threshold shift is the vacuum step of a blank, which is the same stack with a layer of HfO₂, less this stack's. In trials with Tc alone, no chain of bonds joined the silica to the hafnia in 8 of 11 cells. The shift of such a cell is that of two separate faces with the oxide between them, and not of a bonded gate stack.", "check_against_measurements": "This method missed its check: for six elements, differences between mean shifts were 0.32 V off, where 0.25 was allowed and predicting no change gives 0.44. That supports a large change's direction, and not its size. The other quantities are unchecked. No measured shift was compared for B. No measured shift was compared for Tc.", "limits": "There is no silicon channel, gate metal or fixed charge, and the layer was put at the interface by hand. The potentials have no explicit long-range electrostatics. PET-MAD's energies favour large dipoles more than r²SCAN's do, so it probably exaggerates differences between layers. The slab's free faces can set its gap. The melt's height is fixed by an assumed volume for each oxide, which the added thickness mostly repeats.", "note": "This is one small glass. Its step scatters from glass to glass by 0.6 to 1.2 V, depending on the layer, so only the mean of many is a prediction. A state's shares are as the DFT code divides it among the atoms, and another division would give other shares.", "zero_of_the_shifts": "The blank only adds HfO₂ to HfO₂, which should shift nothing, yet its vacuum step lies 0.26 ± 0.05 V from that of the stack with no layer, for an unknown cause. So the zero of these shifts is unsure by about that much, and those from the blank were mostly more negative than the measured ones.", "r2SCAN": {"vacuum_step_hafnia_less_silica_eV": -2.023, "slab_gap_eV": 0.976, "highest_filled_state_shares": {"O": 0.95, "Si": 0.0, "Hf": 0.05, "Tc": 0.0, "B": 0.0}, "lowest_empty_state_shares": {"O": 0.49, "Si": 0.0, "Hf": 0.03, "Tc": 0.47, "B": 0.0}, "threshold_shift_V": 0.609, "largest_force_left_eV_per_angstrom": 0.174, "dopants": {"B": {"effective_coordination_number": 2.45, "oxygen_bond_angstrom": 1.319, "share_of_its_oxygens_on_Si": 0.5, "share_of_its_oxygens_on_Hf": 0.0}, "Tc": {"effective_coordination_number": 4.06, "oxygen_bond_angstrom": 1.738, "share_of_its_oxygens_on_Si": 0.0, "share_of_its_oxygens_on_Hf": 0.62}}, "Si_O_Si_bridges": 47, "oxygens_on_one_Si": 2, "O_O_bonds": 0}, "structure_from_the_learned_potentials": {"cell_angstrom": [10.5, 10.5, 31.0], "elements": "O O O O O Si Si O Si Si Si O Si Si O O O Si O Si Si O O Si Si Si O O O O O Si O O O O O O O O Si O O O Si O O O O O O O O Si O O O Si Si O Si Si Si O Si O Si O O O O O Hf O O O Hf O Hf O O O O O O O Hf O O O Hf Hf O O O O Hf O O O O O O Hf Hf O Hf O Hf O O Hf O O Hf Hf O O Hf O Hf O Hf O Hf O Hf O O Hf O Hf O O Hf O O O O O O O Hf Hf O O Tc O O O O O O Tc Tc O O Tc O O B Tc O O O O B O O O O O O O O Tc", "tags": "10101100000011110010110100110001001100111010000101011100101101001011011021122222121211221221222121211111111222211122211221121112221212122121121111111111111111111111111111111111", "positions_angstrom": [[9.278, 7.767, 10.156], [6.463, 9.793, 5.02], [8.751, 6.126, 12.027], [7.145, 3.904, 5.401], [10.121, 4.498, 16.421], [9.399, 0.752, 8.805], [5.062, 9.721, 5.858], [4.737, 3.018, 5.944], [2.286, 0.317, 5.938], [1.471, 7.931, 7.207], [6.609, 5.971, 8.294], [3.157, 4.156, 7.674], [2.206, 5.245, 11.819], [9.528, 4.739, 11.754], [1.136, 8.006, 8.777], [3.352, 4.256, 12.492], [5.326, 6.929, 7.919], [5.747, 4.28, 6.136], [2.517, 6.756, 12.352], [3.699, 2.698, 7.134], [0.178, 8.6, 9.948], [4.813, 2.993, 10.72], [3.79, 0.089, 5.302], [4.609, 3.208, 12.321], [8.681, 3.822, 5.969], [6.807, 9.943, 8.288], [10.192, 10.08, 9.543], [4.17, 8.143, 10.905], [4.597, 8.189, 5.749], [6.177, 4.528, 7.687], [0.676, 4.201, 8.313], [3.856, 2.036, 9.828], [8.748, 3.639, 7.589], [8.982, 10.395, 5.081], [0.635, 4.777, 12.144], [7.06, 6.102, 9.843], [1.889, 9.407, 6.65], [8.011, 6.479, 7.573], [9.791, 2.152, 9.499], [7.757, 0.652, 8.834], [2.144, 4.156, 8.974], [4.516, 2.015, 8.353], [4.193, 1.718, 12.919], [9.978, 0.842, 7.297], [9.97, 1.032, 5.682], [5.452, 10.163, 7.398], [8.366, 7.775, 5.258], [2.378, 2.71, 9.696], [2.732, 6.909, 6.955], [1.269, 8.623, 11.151], [0.962, 0.732, 5.074], [5.431, 9.43, 15.659], [3.652, 0.628, 10.583], [2.742, 8.274, 11.758], [9.45, 2.54, 5.322], [2.49, 1.681, 6.812], [6.873, 7.86, 11.643], [7.912, 9.303, 5.599], [5.692, 8.772, 11.023], [6.278, 9.129, 9.555], [9.066, 6.73, 6.313], [8.015, 6.996, 10.873], [4.341, 6.862, 6.609], [4.889, 5.607, 5.704], [4.092, 0.282, 12.136], [9.337, 5.275, 5.631], [9.752, 3.636, 8.866], [5.56, 10.087, 11.981], [0.046, 7.358, 6.643], [2.36, 5.242, 10.168], [9.38, 4.542, 10.144], [7.828, 9.237, 7.233], [9.546, 9.382, 24.44], [9.22, 7.511, 20.21], [8.545, 2.723, 19.333], [0.159, 0.632, 24.16], [6.878, 7.632, 25.531], [5.726, 2.382, 25.97], [4.287, 2.38, 24.45], [2.918, 9.374, 25.912], [6.317, 3.908, 19.952], [0.474, 5.882, 25.976], [6.597, 2.231, 22.071], [5.727, 5.885, 25.97], [4.563, 9.578, 18.415], [9.374, 9.515, 18.771], [6.878, 4.133, 25.536], [2.917, 5.877, 25.924], [1.248, 7.727, 20.346], [0.16, 4.13, 24.163], [9.543, 2.382, 24.442], [2.717, 7.643, 21.853], [2.881, 0.63, 23.965], [5.407, 4.13, 24.154], [2.918, 2.372, 25.929], [4.005, 5.885, 22.287], [9.545, 5.882, 24.439], [1.422, 2.332, 22.096], [0.474, 2.379, 25.98], [9.396, 6.046, 22.218], [0.987, 2.051, 15.619], [0.578, 2.269, 18.44], [6.864, 8.416, 20.264], [2.477, 4.128, 21.936], [7.962, 0.507, 18.508], [4.375, 2.584, 18.477], [8.014, 7.882, 18.571], [5.408, 7.628, 24.144], [4.289, 5.878, 24.449], [2.884, 7.618, 23.964], [8.165, 2.386, 25.908], [7.962, 7.483, 21.891], [0.99, 0.552, 20.38], [6.581, 6.126, 21.744], [1.626, 7.627, 25.549], [1.625, 4.127, 25.556], [8.134, 4.132, 23.951], [9.311, 9.222, 22.278], [5.158, 5.802, 20.465], [8.134, 0.636, 23.951], [6.875, 0.633, 25.533], [1.545, 5.931, 22.071], [10.452, 2.261, 20.594], [8.165, 9.383, 25.9], [0.135, 6.006, 20.587], [3.973, 2.37, 22.308], [2.51, 0.598, 21.909], [2.882, 4.12, 23.972], [0.475, 9.38, 25.977], [4.291, 9.378, 24.442], [7.31, 1.716, 12.955], [1.627, 0.628, 25.551], [9.099, 1.137, 16.874], [0.162, 7.633, 24.155], [4.975, 2.358, 20.527], [5.727, 9.382, 25.963], [8.166, 5.886, 25.903], [4.177, 7.615, 20.336], [8.136, 7.63, 23.948], [1.536, 9.353, 22.158], [4.483, 5.449, 18.256], [5.405, 0.632, 24.148], [10.469, 9.304, 20.647], [5.148, 9.461, 20.449], [6.776, 9.914, 22.215], [8.86, 0.579, 20.48], [0.057, 6.072, 16.833], [8.589, 3.632, 12.526], [3.081, 9.614, 12.685], [1.099, 10.325, 17.171], [8.844, 10.365, 12.165], [7.052, 9.378, 17.77], [9.244, 5.139, 19.12], [7.672, 0.886, 21.908], [3.981, 3.986, 17.471], [6.107, 3.716, 12.812], [1.01, 6.688, 15.601], [0.365, 1.323, 16.989], [0.921, 6.167, 18.328], [0.813, 4.088, 20.495], [8.111, 0.758, 12.551], [5.095, 10.442, 16.952], [9.062, 7.051, 16.986], [6.452, 0.79, 20.055], [3.743, 0.793, 16.434], [4.093, 9.368, 22.247], [7.345, 3.098, 12.755], [9.233, 2.056, 22.282], [6.918, 6.09, 18.989], [6.328, 1.191, 17.231], [2.329, 4.072, 17.169], [3.844, 4.139, 20.472], [7.42, 4.028, 17.226], [3.856, 0.659, 20.396], [4.753, 3.851, 15.984], [7.727, 4.31, 18.833]]}, "structure_after_r2SCAN": {"cell_angstrom": [10.5, 10.5, 31.0], "elements": "O O O O O Si Si O Si Si Si O Si Si O O O Si O Si Si O O Si Si Si O O O O O Si O O O O O O O O Si O O O Si O O O O O O O O Si O O O Si Si O Si Si Si O Si O Si O O O O O Hf O O O Hf O Hf O O O O O O O Hf O O O Hf Hf O O O O Hf O O O O O O Hf Hf O Hf O Hf O O Hf O O Hf Hf O O Hf O Hf O Hf O Hf O Hf O O Hf O Hf O O Hf O O O O O O O Hf Hf O O Tc O O O O O O Tc Tc O O Tc O O B Tc O O O O B O O O O O O O O Tc", "tags": "10101100000011110010110100110001001100111010000101011100101101001011011021122222121211221221222121211111111222211122211221121112221212122121121111111111111111111111111111111111", "positions_angstrom": [[9.264, 7.757, 10.162], [6.463, 9.793, 5.02], [8.731, 6.111, 12.03], [7.145, 3.904, 5.401], [9.718, 4.356, 15.562], [9.39, 0.761, 8.801], [5.062, 9.721, 5.858], [4.737, 3.018, 5.944], [2.286, 0.317, 5.938], [1.471, 7.931, 7.207], [6.609, 5.971, 8.294], [3.157, 4.156, 7.674], [2.184, 5.231, 11.802], [9.506, 4.726, 11.732], [1.121, 8.028, 8.773], [3.318, 4.233, 12.477], [5.326, 6.929, 7.919], [5.747, 4.28, 6.136], [2.509, 6.739, 12.342], [3.699, 2.698, 7.134], [0.156, 8.6, 9.944], [4.791, 2.965, 10.725], [3.79, 0.089, 5.302], [4.58, 3.19, 12.32], [8.681, 3.822, 5.969], [6.807, 9.943, 8.288], [10.143, 10.084, 9.582], [4.159, 8.13, 10.892], [4.597, 8.189, 5.749], [6.177, 4.528, 7.687], [0.676, 4.201, 8.313], [3.837, 2.026, 9.817], [8.748, 3.639, 7.589], [8.982, 10.395, 5.081], [0.612, 4.77, 12.129], [7.048, 6.1, 9.847], [1.889, 9.407, 6.65], [8.011, 6.479, 7.573], [9.794, 2.156, 9.498], [7.749, 0.662, 8.829], [2.142, 4.15, 8.967], [4.516, 2.015, 8.353], [4.166, 1.691, 12.898], [9.978, 0.842, 7.297], [9.97, 1.032, 5.682], [5.452, 10.163, 7.398], [8.366, 7.775, 5.258], [2.365, 2.704, 9.686], [2.732, 6.909, 6.955], [1.249, 8.599, 11.146], [0.962, 0.732, 5.074], [4.991, 9.226, 14.831], [3.624, 0.607, 10.551], [2.727, 8.253, 11.738], [9.45, 2.54, 5.322], [2.49, 1.681, 6.812], [6.866, 7.863, 11.65], [7.912, 9.303, 5.599], [5.681, 8.763, 11.013], [6.284, 9.124, 9.556], [9.066, 6.73, 6.313], [8.0, 6.99, 10.876], [4.341, 6.862, 6.609], [4.889, 5.607, 5.704], [4.059, 0.264, 12.1], [9.337, 5.275, 5.631], [9.752, 3.636, 8.858], [5.533, 10.084, 11.957], [0.046, 7.358, 6.643], [2.346, 5.239, 10.16], [9.363, 4.552, 10.126], [7.828, 9.237, 7.233], [9.071, 9.183, 23.633], [8.753, 7.304, 19.4], [8.042, 2.496, 18.498], [-0.316, 0.433, 23.354], [6.403, 7.433, 24.724], [5.251, 2.183, 25.163], [3.812, 2.181, 23.644], [2.443, 9.174, 25.106], [5.854, 3.71, 19.146], [-0.001, 5.683, 25.169], [6.159, 2.001, 21.247], [5.252, 5.686, 25.163], [4.088, 9.382, 17.566], [8.894, 9.341, 17.983], [6.404, 3.934, 24.729], [2.442, 5.678, 25.117], [0.791, 7.531, 19.543], [-0.315, 3.931, 23.357], [9.069, 2.183, 23.636], [2.256, 7.443, 21.045], [2.406, 0.431, 23.158], [4.932, 3.931, 23.347], [2.443, 2.174, 25.122], [3.534, 5.684, 21.471], [9.07, 5.683, 23.632], [0.955, 2.124, 21.283], [-0.0, 2.18, 25.173], [8.925, 5.859, 21.416], [0.55, 1.888, 14.832], [0.114, 2.1, 17.657], [6.392, 8.24, 19.474], [2.012, 3.927, 21.136], [7.475, 0.32, 17.657], [3.922, 2.415, 17.642], [7.563, 7.705, 17.752], [4.933, 7.429, 23.338], [3.814, 5.679, 23.643], [2.409, 7.419, 23.158], [7.69, 2.187, 25.101], [7.485, 7.273, 21.084], [0.502, 0.346, 19.586], [6.107, 5.931, 20.939], [1.152, 7.428, 24.743], [1.15, 3.928, 24.749], [7.659, 3.933, 23.144], [8.83, 9.064, 21.464], [4.683, 5.594, 19.664], [7.659, 0.437, 23.144], [6.4, 0.434, 24.727], [1.08, 5.736, 21.272], [10.005, 2.064, 19.774], [7.691, 9.184, 25.094], [-0.32, 5.812, 19.792], [3.512, 2.163, 21.492], [2.045, 0.39, 21.102], [2.407, 3.921, 23.165], [0.001, 9.181, 25.17], [3.816, 9.179, 23.635], [7.294, 1.713, 13.02], [1.152, 0.429, 24.745], [8.669, 0.94, 16.066], [-0.313, 7.434, 23.349], [4.483, 2.146, 19.686], [5.252, 9.183, 25.157], [7.691, 5.687, 25.096], [3.702, 7.405, 19.512], [7.662, 7.431, 23.142], [1.066, 9.149, 21.36], [4.035, 5.262, 17.465], [4.93, 0.433, 23.342], [10.012, 9.086, 19.838], [4.647, 9.248, 19.566], [6.344, 9.729, 21.403], [8.345, 0.37, 19.685], [-0.322, 5.896, 16.054], [8.563, 3.609, 12.486], [3.047, 9.601, 12.658], [0.685, 10.167, 16.387], [8.924, 10.322, 12.608], [6.581, 9.184, 16.954], [8.814, 4.901, 18.333], [7.247, 0.685, 21.124], [3.575, 3.817, 16.614], [6.09, 3.7, 12.778], [0.65, 6.571, 14.876], [-0.068, 1.148, 16.189], [0.51, 5.894, 17.574], [0.335, 3.886, 19.724], [8.152, 0.748, 12.796], [4.642, 10.251, 16.105], [8.686, 6.873, 16.247], [5.957, 0.59, 19.224], [3.3, 0.608, 15.588], [3.636, 9.177, 21.416], [7.322, 3.083, 12.738], [8.767, 1.86, 21.485], [6.501, 5.888, 18.194], [5.882, 1.003, 16.395], [1.943, 3.891, 16.233], [3.37, 3.932, 19.668], [6.981, 3.867, 16.437], [3.366, 0.464, 19.564], [4.438, 3.698, 15.181], [7.282, 4.122, 18.05]]}, "run_times": ["melt and quench of 2 cells with the learned potential PET-MAD, 64 runs (176 atoms): 3,810 to 7,221 s each on 4 vCPUs (AMD EPYC).", "r²SCAN relaxation, 127 runs (176 atoms): 197 to 989 s each on 16 vCPUs (AMD EPYC, Intel Xeon).", "HSE06 single point, 3 runs (176 atoms): 1,290 to 1,454 s each on 16 vCPUs (AMD EPYC, Intel Xeon)."]}